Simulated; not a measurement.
{"formula": "TiMn2Pt9", "space_group": "P4/mmm", "property": "magnetic ground state among collinear orders", "method": {"name": "r²SCAN", "program": "dft", "known_error": "On metals of V to Ni other than oxides and halides in our tests, it told rightly whether a magnet has a net moment or is an antiferromagnet in 82 of 96, made strong magnets' net moments 14% too large on average, and gave moments to 13 of 22 that have no magnetic order. Its competing phases and elements may have used any of our builds. Put on one zero, their energies agreed within 0.13 meV per atom in nine of ten, but about one magnetic run in fifty ended in another state."}, "notes": ["The moments are spins alone, and a site's is that within a sphere whose radius is about 0.4 of its atom's shortest bond.", "A label such as Pt1 counts that element's sites, in the structure's order.", "The values with spin–orbit coupling rest on a further run, with no atom moved and the spins started along c. All the others leave it out.", "The polarisation is averaged over about 0.1 eV.", "Moments that are too large can reverse the polarisation's sign, as they do in iron.", "In our tests r²SCAN made most magnetic metals' net moments too large, a few by over half. A weak moment can be several times too large, and even a large one may not be real."], "caution": "Some of these results are doubtful; see the notes after them.", "values": {"magnetic_order": "ferromagnetic", "kind_of_order_is_decided_in_this_method": true, "net_moment_μB_per_formula_unit": 9.39, "magnetisation_T": 0.61, "site_moments_μB": {"Ti": -0.06, "Mn": 4.1, "Pt1": 0.05, "Pt2": 0.23, "Pt3": 0.2, "Pt4": 0.12}, "spin_polarisation_at_fermi_level_percent": 26, "with_spin_orbit": {"sizes_of_spin_moments_μB": {"Mn": 4.09, "Pt": {"from": 0.07, "to": 0.21}}, "net_spin_moment_μB_per_formula_unit": 9.42}, "without_it_on_the_same_k_points": {"sizes_of_spin_moments_μB": {"Mn": 4.1, "Pt": {"from": 0.06, "to": 0.21}}, "net_spin_moment_μB_per_formula_unit": 9.42}, "list_of_orders": [{"order": "parallel spins", "energy_meV_per_magnetic_atom": 0}, {"order": "spins opposed in none of the Mn–Mn pairs at 3.86 Å, none at 3.91 Å and all at 7.89 Å", "energy_meV_per_magnetic_atom": 9.6}, {"order": "spins opposed in all of the Mn–Mn pairs at 3.86 Å, none at 3.91 Å and all at 7.89 Å", "energy_meV_per_magnetic_atom": 10.9}, {"order": "spins opposed in all of the Mn–Mn pairs at 3.86 Å, none at 3.91 Å and none at 7.89 Å", "energy_meV_per_magnetic_atom": 11.1}]}, "structure": {"cell": {"a": 3.915, "c": 11.737}, "sites": [["Ti", "1a", 0, 0, 0], ["Mn", "2g", 0, 0, 0.3358], ["Pt", "1c", 0.5, 0.5, 0], ["Pt", "2e", 0, 0.5, 0.5], ["Pt", "2h", 0.5, 0.5, 0.3321], ["Pt", "4i", 0, 0.5, 0.164]], "relaxed_in": "r²SCAN", "starting_structure": "a calculated one from the Alexandria database"}, "ground_state": {"method": "r²SCAN", "program": "dft", "energy_above_hull_meV_per_atom": 5}, "notes_on_the_results": {"notes": ["By their coarse meshes of k-points, the list's energies can be several meV off.", "This is the lowest state found from 13 collinear starts. The list's distances and energies, per Mn, are from rougher runs with fewer k-points, on the structure relaxed from parallel spins. With the two compared states relaxed and with the full k-points, the best other state lies 8.7 meV per Mn higher. The list leaves out further states, from +25 up."]}}